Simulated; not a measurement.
{"material": "amorphous Hf₀.₆Al₀.₄O₁.₈ on Si", "family": "amorphous insulators on silicon, germanium and other cubic channels", "design": {"channel": "Si", "host": "Hf", "guest": "Al", "share": 0.4, "nitrogen": 0}, "what": "band alignment of amorphous Hf₀.₆Al₀.₄O₁.₈ and Si(001), as the mean of 10 stacks", "method": "A stack is periodic, with two abrupt interfaces on Si(001), and has no native oxide, interlayer, hydrogen or fixed charge. The insulator has just enough extra anions to take the electrons of the faces' cut bonds. The insulator was melted and quenched between the faces by the learned potential PET-MAD, with every mass set to 25 u, under restraints that keep the channel whole, its back bonds free of anions, the anions apart and the film unpolarised. Then r²SCAN relaxed it for up to about eight steps at one k-point, with the channel's inner planes held, and lined up the two sides by the potentials at their atoms. The insulator's edges are medians over 6 cells of the glass alone, which PET-MAD quenched and r²SCAN relaxed. They are from PBE0 with 1/ε∞ of exact exchange, in one snapshot of PET-MAD's zero-point and 300 K vibrations. The channel's edges are HSE06's at r²SCAN's lattice, with the valence edge raised as spin–orbit coupling raises r²SCAN's. The code is our DFT code, but for the channel's lattice and spin–orbit shift and the glass's ε∞, which are VASP's. The optical permittivity is from r²SCAN in VASP.", "check_against_measurements": {"summary": "This method failed its check, against internal photoemission from one group on 12 channels and photoemission from seven groups on silicon. Between channels, a change in the insulator's conduction edge over the channel's valence edge was 0.68 eV off (root mean square), where 0.5 was allowed and predicting no change gives 0.70. A change of insulator was 0.69 eV off for electrons, against 0.64, and 0.87 for holes, against 0.92. Without silica, both were about twice as far off as predicting no change. Against internal photoemission, the conduction edges of insulators other than silica lay 0.5 eV too low on silicon, on average, and 0.5 eV too high on germanium. Barriers for holes were 0.7 eV too high on average, and Al₂O₃'s and HfO₂'s on silicon 0.9 to 2.3 eV too high. Nine of the alloy channels weren't compared, SiGe among them. The channel's gap, which the barrier for electrons subtracts, is unchecked, as are the density, the permittivity and the bonds.", "properties": {}}, "caveats": ["The potential feels no long-range field, and it sets where the ions near the interface end up, and so the interface's dipole. Melting eight pairs again in r²SCAN moved their mean barriers by up to 0.7 eV, and the standard errors leave that out.", "A stack has a gap if r²SCAN gives it over 0.3 eV at its one k-point. The others are averaged in, and the mean is unsound if they are the majority.", "By our own rule, a cell is partly crystallised if its cations' strongest Bragg peak is over half a perfect crystal's. Glassy ones have 0.15 to 0.4 of it, and some lie between.", "The hybrid's gaps of these glasses can miss those of real films by about 2 eV either way. Silica's is 9.9 eV against a measured 8.9 (Afanas'ev and Stesmans, 2000)."], "against_photoemission": "This very pair wasn't compared. In the check's Al₂Hf₂O₇ on Si, the insulator's conduction edge over the channel's valence edge is 0.76 eV below one group's measured value, and the barrier for holes is 1.77 eV above one group's measured value. This design may miss by another amount.", "percent_of_stacks_with_a_gap": 100.0, "channel_gap_ev": 1.117, "values": {"electron_barrier_ev": 1.325, "hole_barrier_ev": 4.142, "insulator_gap_ev": 6.584, "density_g_cm3": 6.799, "optical_permittivity": 3.499}, "standard_errors_of_sampling": {"electron_barrier_ev": 0.113, "hole_barrier_ev": 0.108, "insulator_gap_ev": 0.091, "density_g_cm3": 0.069, "optical_permittivity": 0.038}, "standard_deviation_between_stacks_ev": 0.291, "with_the_glass_edges_from": {"r2scan": {"electron_barrier_ev": 0.6, "hole_barrier_ev": 2.936}, "hse06": {"electron_barrier_ev": 0.947, "hole_barrier_ev": 3.68}, "dielectric_dependent_pbe0_at_rest": {"electron_barrier_ev": 1.434, "hole_barrier_ev": 4.305}}, "partly_crystallised_but_counted_with_the_rest": {"stacks": "0 of 10", "cells_of_the_glass": "0 of 6"}, "definitions": "The barrier for holes is the channel's valence edge less the insulator's, and that for electrons is the insulator's conduction edge less the channel's. By our own rule, the glass's valence edge passes over one filled level for every 20 anions, which in oxides usually puts it 0.2 to 0.7 eV under the highest, and with nitrogen can put it further. Its conduction edge passes over up to as many empty levels that are spread over fewer than ten atoms.", "run_times": ["r²SCAN and HSE06 on the channel's crystal in our DFT code (8 atoms): 26 s on 16 vCPUs (Intel Xeon).", "melt, quench and vibrations of the glass with PET-MAD, 6 runs (112 atoms): 1,629 to 2,533 s each on 4 vCPUs (AMD EPYC).", "r²SCAN relaxation of the glass in our DFT code, 6 runs (112 atoms): 223 to 724 s each on 16 vCPUs (AMD EPYC, Intel Xeon).", "levels of the glass in our DFT code, once with HSE06 and twice with dielectric-dependent PBE0, 6 runs (112 atoms): 414 to 774 s each on 16 vCPUs (AMD EPYC, Intel Xeon).", "melt and quench of the insulator on the channel with PET-MAD, 10 runs (216 atoms): 553 to 1,271 s each on 16 vCPUs (AMD EPYC, Intel Xeon).", "r²SCAN relaxation of the stack in our DFT code, 10 runs (216 atoms): 105 to 468 s each on 16 vCPUs (AMD EPYC, Intel Xeon)."]}